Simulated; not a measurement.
{"formula": "Ga2Al4O9", "space_group": "P-3c1", "property": "band gap", "method": {"name": "HSE06, without phonons or spin–orbit coupling, but for the values that name the coupling", "program": "dft"}, "notes": ["HSE06's band edges were sought on its k-mesh, at points where the ground state's bands lie at or near their edges, and where its own levels pointed to a narrower gap. So a place that symmetry doesn't fix is usually taken from those bands, and is only rough.", "Coordinates of k are in the reciprocal axes of the conventional cell."], "structure": {"cell": {"a": 4.834, "c": 13.153}, "sites": [["Ga", "4c", 0, 0, 0.1448], ["Al", "4d", "1/3", "2/3", 0.0181], ["Al", "4d", "1/3", "2/3", 0.3142], ["O", "6f", 0.3159, 0, 0.25], ["O", "12g", 0.0275, 0.3713, 0.918]], "relaxed_in": "r²SCAN", "starting_structure": "a calculated one from the Alexandria database"}, "values": {"band_gap_eV": 6.63, "gap_type": "indirect", "valence_top_at": "near k = (0.11, 0.11, 0)", "conduction_bottom_at": "Γ", "least_direct_gap_eV": 6.68, "least_direct_gap_at": "Γ", "band_gap_with_spin_orbit_eV": 6.63}, "ground_state": {"method": "r²SCAN", "program": "dft", "energy_above_hull_meV_per_atom": 14, "band_gap_eV": 5.56, "magnetic_order": "none"}, "notes_on_the_results": {"notes": ["At their nearest, the two edges' k-points lie 0.29 Å⁻¹ apart.", "Spin–orbit coupling doesn't change the gap in r²SCAN on this structure, and so is taken not to change HSE06's."], "on_the_method": {"known_error": "In our tests on 19 crystals other than halides to which it gave over 6 eV, HSE06 missed the measured gap, mostly an edge of absorption, by 0.65 eV on average, and was usually too narrow."}}, "run_times": {"this_property": ["HSE06 single point with band energies (30 atoms, 36 k-points, bands at 1 k-point): 84 s on 16 vCPUs (AMD EPYC).", "r²SCAN+SOC single point with band energies (30 atoms, 50 k-points, with a search for the band edges): 5.3 min on 16 vCPUs (Intel Xeon).", "Together these used 1.8 vCPU-hours.", "Of these, the runs added for a study of the band edges with spin–orbit coupling used 85 vCPU-minutes."]}}